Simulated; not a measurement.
{"formula": "Hg2GaBr", "space_group": "P2_1/m", "property": "band gap", "method": {"name": "HSE06, without phonons or spin–orbit coupling, but for the values that name the coupling", "program": "dft", "known_error": "In our tests HSE06 closed several narrow gaps, of up to 0.3 eV, and an optical one of 0.75 eV. A zero can also be false where the real crystal has a lower symmetry."}, "notes": ["The calculation keeps the crystal's symmetry, so it could miss a gap that needs orbitals or charges to order, or atoms to pair."], "caution": "The crystal's structure or ground state is in some doubt; see the notes after the results.", "values": {"band_gap_eV": 0.0, "band_gap_with_spin_orbit_eV": 0.0}, "structure": {"cell": {"a": 4.489, "b": 4.189, "c": 11.394, "beta": 100.89}, "sites": [["Hg", "2e", 0.0682, 0.25, 0.12], ["Hg", "2e", 0.4289, 0.25, 0.8765], ["Ga", "2e", 0.6602, 0.25, 0.3512], ["Br", "2e", 0.798, 0.25, 0.602]], "relaxed_in": "r²SCAN+rVV10", "starting_structure": "a calculated one from the Alexandria database"}, "ground_state": {"method": "r²SCAN+rVV10", "program": "dft", "energy_above_hull_meV_per_atom": 82, "band_gap_eV": 0.0, "band_gap_with_spin_orbit_eV": 0.0, "magnetic_order": "none"}, "notes_on_the_results": {"notes": ["When HSE06 is made self-consistent with spin–orbit coupling, there is still no gap.", "The remaining notes are on the crystal's structure and ground state.", "The crystal's relaxation moved far from the starting structure."]}, "run_times": {"this_property": ["HSE06 single point with band energies (8 atoms, 72 k-points, bands at 7 k-points): 37 s on 16 vCPUs (Intel Xeon).", "r²SCAN+SOC single point with band energies (8 atoms, 140 k-points, with a search for the band edges over many further k-points): 25 s on 16 vCPUs (Intel Xeon).", "HSE06+SOC single point with band energies (8 atoms, 72 k-points, bands at 2 k-points): 3.6 min on 32 vCPUs (Intel Xeon).", "r²SCAN single point (8 atoms, 50 k-points): 9 s on 4 vCPUs (Intel Xeon).", "r²SCAN single point (8 atoms, 440 k-points): 10 s on 16 vCPUs (Intel Xeon).", "r²SCAN single point with band energies (8 atoms, 240 k-points, bands at 323 k-points): 20 s on 16 vCPUs (Intel Xeon).", "Together these used 2.3 vCPU-hours."]}}